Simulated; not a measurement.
{"film": "amorphous In–Zn oxide (In:Zn = 1:3)", "defect": "one or two trapped holes", "method": "Plane-wave PAW DFT in our DFT code, at the one k-point (¼, ¼, ¼) and at the film's own fixed lattice. r²SCAN found the structures, with the middle of a smooth cutoff at 330 eV in the searches and then at 540 eV. HSE06, DD-PBE0 and HISS are single points at those structures, at 510 eV. DD-PBE0 has 1/ε∞ = 0.252 of exact exchange, by the film's calculated ε∞, and HISS is a double range-separated hybrid. An even number of electrons was relaxed without spin, and then tested for a lower magnetic state in r²SCAN, but not in the hybrids. \"HSE06, relaxed\" is no single point, but has each structure converged again in HSE06. At each charge DFT relaxed starting structures about the site. Where a first round of those gave a form of the wanted sort, with an even number of electrons, a learned potential proposed more. The lowest form of that sort was taken, which needn't be the lowest in the cell. Where hops were searched, it then settled, step by step, into any lower minimum that it reaches with its charge kept, either over less than 0.2 eV or, if that minimum is no hop away, by a way no higher than its lowest hop. The film wasn't annealed about it. No atom comes or goes, and charge 0 is the perfect film. At +2 two O are bonded, as a peroxide. The first starts lay within about 3.5 Å of the chosen O, and were followed wherever they relaxed to. At +1 one hole is trapped, within 4.2 Å of the chosen O, and may lie on other atoms. A single hole counts as trapped if two atoms have at least 0.45 of its spin in r²SCAN, by Hirshfeld's moments. r²SCAN tends to spread a hole, and to distort the film too little about it. It may find none where a hybrid would, and the hybrids' single points may bind one too weakly. That, or a missed form, would make the correlation energy U too low. So a hole was also relaxed in HSE06 directly, with the metals pushed back from one O near the defect, and the spin set there. It began from r²SCAN's lowest minimum, or from the form with no hole, and r²SCAN's starts may include its result. In \"HSE06, relaxed\", levels and comparisons between sites take the lower of the two forms, unless that hole went over 4.2 Å away. Where it's over 0.1 eV the lower, those comparisons leave out the other methods' values that involve this charge, as a film's means always do. They leave out those values in every method where HSE06's hole didn't stay at the defect, and r²SCAN's lies over 0.2 eV above one that spread or went elsewhere. A formation energy has the Fermi level at the same method's conduction edge and has Kumagai and Oba's correction for a charge's images. A level (q/q′) is the Fermi level at which those charges' lowest forms tie. Unless they say otherwise, levels are counted from the same method's conduction edge in the perfect cell, with its atoms at rest, so a positive one is in the band. The valence edge is that cell's highest filled level, and a level under it means that the holes would rather be in the band. Two charges' forms may lie at different places, and what is calculated from both then includes the energy of that move. A site that has no such form, as one that traps nothing, has no value. Two sites that lead to one form count once. Each quantity is over the sites that have it in all the methods shown, if there are at least four, and a method that lacks over a fifth of its sites isn't shown. Any groups are by the metals about the defect's anion, or for a level or a filling about the O that was taken out.", "film's_making": "The film is modelled by 7 cubic, periodic and stoichiometric cells of 153 atoms, with no surface and no hydrogen of their own. A learned potential cooled each from a melt, at 30 K/ps from 1,900 to 700 K, at no pressure. Most compositions were cooled more slowly, but those like this one then tend to crystallise. 3 more of this film's cells were dropped for beginning to crystallise. r²SCAN relaxed the cells to zero pressure, though a cube keeps a shear stress of about 1 GPa, and aged them: it put a vacancy (neutral, and +2) or a proton at each O, or a hydride beside each metal atom, relaxed, undid that and relaxed again, and kept any form that was over 0.04 eV lower with no O–O or metal–metal bond. A wider search can still find lower ones. A sputtered or ALD film isn't made so, and its structure may differ.", "known_errors": {"levels": "At 30 sites of ten such defects in three compositions, r²SCAN's search was repeated with up to twice the starts and other random shakes. Of their 55 forms, 51 kept their energy within 0.05 eV. The other four differed by 0.3 to 0.5 eV (20 to 35% of r²SCAN's mean gap), two each way, so a search can miss a lower form. In cells four times as large, relaxed again in r²SCAN at the lower cutoff and with no new search, 55 formation energies moved by 0.13 eV, and 39 levels by 0.12 (root mean squares; both about 9% of that gap). Those of charged added O, of two holes and of two trapped electrons moved by up to 0.5. One lone hole spread further there. At the same structures, 16 r²SCAN levels differed in VASP by 0.04 eV, and 47 formation energies by 0.08 (root mean squares; 3 and 6% of that gap). From each method's conduction edge, 27 two-electron levels of added O, and of N, F or Cl in an O's place, lay on average 0.60 eV higher in r²SCAN than in the RPA with G₀W₀'s edge, and 0.42 higher in HSE06 (20 and 14% of G₀W₀'s gap). DD-PBE0's and HISS's differed from the RPA's by 2 and 4% of it (root mean squares)."}, "lab_check": {"levels": "No energy or level of this defect in an amorphous film was compared with a measurement, so those and their trends with composition are unchecked. We found no sound measured energy of a peroxide of In, Ga or Zn. In crystals, the enthalpies of making Li₂O₂, SrO₂ and BaO₂ from their metals' oxides and O₂ were compared with measured ones, at 298 K and with r²SCAN's harmonic modes. HSE06's were too high by 0.29 eV for each added O (a root mean square; 49% of their size), which misses our bar of 0.2 eV, DD-PBE0's by 49%, HISS's by 41% and r²SCAN's by 27%. HSE06's changes between metals were off by 17% of the measured changes, within our bar of 50%. In crystalline β-Ga₂O₃ a spin resonance is put down to a hole that traps itself on one O, though that is disputed. r²SCAN's search found none there, which is a miss. HSE06's direct relaxation was added after that, and so doesn't count, but traps one, with its level 0.14 eV (3% of the gap) over the valence edge. HSE06's gap of amorphous InGaZnO₄ is 21% under measured ones, and DD-PBE0's and HISS's are 8 to 9% over."}, "density_g/cm³": 6.03, "sites": "7 in 7 cells, each an O that was chosen for having the largest share of its cell's highest filled level in r²SCAN", "mean_gap_eV": {"r²SCAN": 0.94, "HSE06": 2.06, "DD-PBE0": 2.76, "HISS": 2.94, "HSE06, relaxed": 2.1}, "sites_with_a_form_from_r²SCAN's_search,_by_charge": {"+2": 7, "+1": 4}, "the level (+2/0) from the conduction edge, in eV": {"sites": 7, "mean": {"r²SCAN": -1.08, "HSE06": -1.27, "DD-PBE0": -1.59, "HISS": -1.72, "HSE06, relaxed": -1.29}, "standard_deviation": {"r²SCAN": 0.24, "HSE06": 0.25, "DD-PBE0": 0.25, "HISS": 0.27, "HSE06, relaxed": 0.24}, "least": {"r²SCAN": -1.33, "HSE06": -1.54, "DD-PBE0": -1.85, "HISS": -1.95, "HSE06, relaxed": -1.54}, "most": {"r²SCAN": -0.62, "HSE06": -0.79, "DD-PBE0": -1.1, "HISS": -1.18, "HSE06, relaxed": -0.82}}, "the level (+2/+1) from the conduction edge, in eV": {"sites": 7, "mean": {"HSE06, relaxed": -0.99}, "standard_deviation": {"HSE06, relaxed": 0.22}, "least": {"HSE06, relaxed": -1.22}, "most": {"HSE06, relaxed": -0.59}}, "the level (+1/0) from the conduction edge, in eV": {"sites": 7, "mean": {"HSE06, relaxed": -1.58}, "standard_deviation": {"HSE06, relaxed": 0.3}, "least": {"HSE06, relaxed": -2.01}, "most": {"HSE06, relaxed": -1.06}}, "the level (+2/0) over the valence edge, in eV": {"sites": 7, "mean": {"r²SCAN": -0.14, "HSE06": 0.79, "DD-PBE0": 1.18, "HISS": 1.23, "HSE06, relaxed": 0.82}, "standard_deviation": {"r²SCAN": 0.21, "HSE06": 0.21, "DD-PBE0": 0.21, "HISS": 0.23, "HSE06, relaxed": 0.2}, "least": {"r²SCAN": -0.36, "HSE06": 0.55, "DD-PBE0": 0.95, "HISS": 0.97, "HSE06, relaxed": 0.59}, "most": {"r²SCAN": 0.22, "HSE06": 1.14, "DD-PBE0": 1.54, "HISS": 1.63, "HSE06, relaxed": 1.16}}, "the level (+2/+1) over the valence edge, in eV": {"sites": 7, "mean": {"HSE06, relaxed": 1.11}, "standard_deviation": {"HSE06, relaxed": 0.19}, "least": {"HSE06, relaxed": 0.85}, "most": {"HSE06, relaxed": 1.4}}, "the level (+1/0) over the valence edge, in eV": {"sites": 7, "mean": {"HSE06, relaxed": 0.52}, "standard_deviation": {"HSE06, relaxed": 0.26}, "least": {"HSE06, relaxed": 0.16}, "most": {"HSE06, relaxed": 0.93}}, "the correlation energy U, which is the second electron's level less the first's, in eV": {"sites": 7, "mean": {"HSE06, relaxed": -0.59}, "standard_deviation": {"HSE06, relaxed": 0.21}, "least": {"HSE06, relaxed": -0.93}, "most": {"HSE06, relaxed": -0.37}}, "the formation energy at charge +2, in eV": {"sites": 7, "mean": {"r²SCAN": 2.17, "HSE06": 2.55, "DD-PBE0": 3.17, "HISS": 3.43, "HSE06, relaxed": 2.57}, "standard_deviation": {"r²SCAN": 0.48, "HSE06": 0.5, "DD-PBE0": 0.5, "HISS": 0.55, "HSE06, relaxed": 0.48}, "least": {"r²SCAN": 1.23, "HSE06": 1.59, "DD-PBE0": 2.21, "HISS": 2.35, "HSE06, relaxed": 1.65}, "most": {"r²SCAN": 2.66, "HSE06": 3.07, "DD-PBE0": 3.7, "HISS": 3.9, "HSE06, relaxed": 3.09}}, "the formation energy at charge +1, in eV": {"sites": 7, "mean": {"HSE06, relaxed": 1.58}, "standard_deviation": {"HSE06, relaxed": 0.3}, "least": {"HSE06, relaxed": 1.06}, "most": {"HSE06, relaxed": 2.01}}}